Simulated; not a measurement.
{"formula": "Mg2Mo3O8", "space_group": "P6_3mc", "property": "point defect", "of": {"defect": "O vacancy", "site": ["O", "2a", 0, 0, 0.0836]}, "method": {"name": "HSE06 supercell at one k-point, with the atoms held where r²SCAN left them after a search in PBEsol, and corrected for its size", "program": "VASP 6.6.1, with our DFT code for the band gap and the permittivities, and pydefect 0.10.1 for the correction", "known_error": "Seven anion vacancies' levels were 0.5 eV from measured ones on average."}, "notes": ["The remaining notes are on the crystal's structure and ground state.", "A real form can lie above another if it is made at high pressure or temperature. DFT can also misrank two forms, as r²SCAN puts rutile above anatase, and hcp Co above bcc."], "caution": "Some of these results are doubtful; see the notes after them.", "values": {"host_band_gap_eV": 1.9, "stable_charges": [1, 0], "further_charges_may_be_stable": true, "transition_levels": [{"charges": "+1/0", "above_valence_band_eV": 0.89, "below_conduction_band_eV": 1.01}]}, "structure": {"cell": {"a": 5.752, "c": 10.338}, "sites": [["Mg", "2b", "1/3", "2/3", 0], ["Mg", "2b", "1/3", "2/3", 0.3947], ["Mo", "6c", 0.1826, 0.8174, 0.6799], ["O", "2a", 0, 0, 0.0836], ["O", "2b", "1/3", "2/3", 0.8172], ["O", "6c", 0.1688, 0.8312, 0.2729], ["O", "6c", 0.4836, 0.5164, 0.5492]], "relaxed_in": "r²SCAN", "starting_structure": "a calculated one from the Materials Project"}, "ground_state": {"method": "r²SCAN", "program": "our DFT code", "energy_above_hull_meV_per_atom": 59, "magnetic_order": "none"}, "notes_on_the_results": {"notes": ["Charges from +2 to 0 were calculated, in a supercell of 78 atoms whose images lie 10.0 Å apart. There, at one mean-value k-point, away from Γ, VASP relaxed seven defect structures with PBEsol, and then, with r²SCAN, the best at each charge that the defect held. A relaxation stops, often at its first step in the second functional, once it is predicted to gain under 4 meV more in the first or 8 meV in the second, and that gain is counted. One that runs out of steps may have up to 50 meV left. The size correction (after Kumagai and Oba) uses a static permittivity of 7 to 21 by axis. Of three sites it is on the one that is lowest at a charge of +2, by 0.96 and 1.08 eV in PBEsol. Its other charges were started only there, and on another site its levels may differ. Of the four sites that O has, only three were calculated.", "VASP then ran HSE06 on two of the defect's structures and on the perfect cell, with the atoms held. Those are the states that were stable in r²SCAN or might become so, and the hybrid hasn't tested any other charge. The valence-band top is the perfect cell's highest level, moved by r²SCAN's step from its k-point to the true top, and the gap of 1.9 eV is HSE06's by our DFT code.", "As the Fermi level rises through the gap, the defect's charge goes from +1 to 0. (+1/0) lies 0.89 eV above the valence-band top and 1.01 eV below the conduction-band bottom. No negative state was found to be stable in the gap.", "Counting from the valence-band top, the study from r²SCAN's energies, in the same gap, has (+1/0) at 0.87 eV.", "At a charge of +1, with one unpaired electron and 78% of the atoms' spin on three Mo, its 3 nearest Mo (at first 2.07 Å away) move by under 0.05 Å on average. At a charge of 0, its 3 nearest Mo (at first 2.07 Å away) move about 0.05 Å inwards.", "No run was made at a negative charge, since the search stops where PBEsol shows no level of the defect's own for more electrons, so such a state isn't ruled out.", "The remaining notes are on the crystal's structure and ground state.", "The crystal lies 59 meV per atom above another structure of this formula, one from our own calculations in space group P6_3mc too but with its atoms arranged differently.", "At its size, the gap in r²SCAN is typically 20 to 40% too narrow, by our tests, and can be under half the real one."]}, "run_times": {"this_property": ["Our DFT code, r²SCAN single point (26 atoms, 48 k-points): 7 s on 4 vCPUs (AMD EPYC).", "Our DFT code, HSE06 single point with band energies (26 atoms, 75 k-points, bands at 2 k-points): 2.0 min on 16 vCPUs (AMD EPYC).", "Our DFT code, r²SCAN single point with band energies (26 atoms, 75 k-points, bands at 4 k-points): 11 s on 4 vCPUs (AMD EPYC).", "Our DFT code, r²SCAN DFPT Γ-point phonons, permittivity and Born charges with their ground state (26 atoms, 108 k-points, further k-points of its own for the field's response): 1.9 min on 16 vCPUs (AMD EPYC).", "pydefect, finite-size charge corrections, 8 runs: 2 to 3 s each on 4 vCPUs (AMD EPYC), summing to 18 s.", "Its runs, timed or not, include those on the perfect crystal, and the semilocal search for the defect's structures."]}}